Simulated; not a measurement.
{"formula": "Ca3V2O7", "space_group": "Cm", "property": "a calculation that gave no result", "of": {"calculation": "the dielectric response"}, "method": {"name": "the dielectric response, for the crystal as relaxed in r²SCAN+U (U = 1 eV on V)", "program": "dft"}, "notes": ["Perturbation theory here doesn't take r²SCAN+U with spin. So this calculation moves atoms for the vibrations and the Born charges, and takes the electronic permittivity from HSE06, or failing that from PBEsol. It also repeats the whole in PBEsol, for comparison.", "The remaining notes are on the crystal's structure and ground state.", "r²SCAN+U can choose the wrong magnetic order, or give one to a crystal that really has none.", "A U can give moments to a compound with one d electron that really has none, as it does the metal SrVO₃, and VO₂, whose ions really pair.", "With a U, an order of the d orbitals can distort a crystal far more than it really does."], "structure": {"cell": {"a": 5.411, "b": 18.912, "c": 5.417, "beta": 90.22}, "sites": [["Ca", "2a", 0, 0, 0], ["Ca", "2a", 0.4849, 0, 0.5], ["Ca", "4b", 0.0009, 0.1842, 0.9362], ["Ca", "4b", 0.4817, 0.1842, 0.437], ["V", "4b", 0.4898, 0.4004, 0.4639], ["V", "4b", 0.4927, 0.0995, 0.9646], ["O", "2a", 0.5592, 0, 0.9599], ["O", "2a", 0.9251, 0, 0.4533], ["O", "4b", 0.0533, 0.1968, 0.4838], ["O", "4b", 0.2111, 0.389, 0.6862], ["O", "4b", 0.2122, 0.0846, 0.7478], ["O", "4b", 0.272, 0.085, 0.2475], ["O", "4b", 0.2737, 0.3897, 0.186], ["O", "4b", 0.4317, 0.1967, 0.978]], "relaxed_in": "r²SCAN+U (U = 1 eV on V)", "starting_structure": "a calculated one from the Materials Project"}, "ground_state": {"method": "r²SCAN+U", "program": "dft", "energy_above_hull_meV_per_atom": 13, "magnetic_order": "antiferromagnetic"}, "notes_on_the_results": {"notes": ["It was stopped before it finished.", "The remaining notes are on the crystal's structure and ground state.", "The crystal's structure is within 0.1 Å of space group Cmc2_1.", "The crystal's relaxation began in space group Cmc2_1 with 24 atoms in the primitive cell, and didn't keep that symmetry."]}, "run_times": {"this_calculation": ["r²SCAN+U finite-difference Γ-point phonons with their ground state, unfinished (48 atoms, 75 k-points, spin-polarised): 15 h on 16 vCPUs (AMD EPYC)."]}}